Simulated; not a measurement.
{"formula": "MoS2", "space_group": "R3m", "property": "Seebeck coefficient against doping and temperature", "of": {"carriers": "holes"}, "method": {"name": "Boltzmann equation at a constant relaxation time, on HSE06's bands with spin–orbit coupling, as our own script fitted them to its levels and r²SCAN's", "program": "The DFT code and BoltzTraP2 26.3.1", "known_error": "In our only tests with gaps over 1 eV in r²SCAN, on three oxides and TiCoSb, whose gaps reach 2.2 eV, it fell short of all 14 measured coefficients, typically by a third."}, "notes": ["BoltzTraP2 interpolated the bands from 356 k-points that symmetry leaves distinct, and misses further points near the edges by about 1 meV.", "Each mass is that of one parabolic band with as many holes and the same conductivity or Seebeck coefficient.", "The values without an axis are for grains of all orientations side by side.", "While one sign of carrier conducts, the coefficient depends on how the relaxation time changes with energy, and not on its length. The second set of values has scattering in proportion to the density of states, which in doped crystals missed measurements by more, nearly always falling short, and sometimes had the wrong sign.", "Doping only moves the Fermi level in the static crystal's bands, which is crude at 10²¹ per cm³. Phonon drag and polarons are left out, and whether the crystal can be so doped or so heated isn't calculated."], "caution": "Some of these results are doubtful; see the notes after them.", "values": {"net_doping_per_cm3": [1e+18, 1e+19, 1e+20, 1e+21], "seebeck_coefficient_microvolt_per_K": {"300 K": [446, 253, 92, 24], "600 K": [537, 340, 157, 50], "900 K": [590, 394, 205, 78]}, "seebeck_coefficient_with_scattering_by_density_of_states_microvolt_per_K": {"300 K": [397, 208, 63, 11], "600 K": [488, 293, 118, 16], "900 K": [540, 343, 158, 24]}, "seebeck_coefficient_by_axis_microvolt_per_K": {"a": {"300 K": [447, 253, 92, 22], "600 K": [537, 340, 158, 49], "900 K": [590, 394, 205, 78]}, "c": {"300 K": [446, 252, 92, 27], "600 K": [536, 340, 157, 52], "900 K": [590, 393, 204, 76]}}, "conductivity_over_relaxation_time_1e18_per_ohm_m_s": {"300 K": [0.04, 0.4, 3.9, 35], "600 K": [0.04, 0.39, 3.9, 35], "900 K": [0.039, 0.39, 3.8, 35]}, "conductivity_over_relaxation_time_by_axis_1e18_per_ohm_m_s": {"a": {"300 K": [0.043, 0.43, 4.2, 37], "600 K": [0.042, 0.42, 4.2, 37], "900 K": [0.042, 0.41, 4.1, 37]}, "c": {"300 K": [0.035, 0.35, 3.4, 30], "600 K": [0.034, 0.34, 3.3, 30], "900 K": [0.033, 0.33, 3.3, 30]}}, "undoped_seebeck_coefficient_microvolt_per_K": {"900 K": -53}, "undoped_seebeck_coefficient_with_scattering_by_density_of_states_microvolt_per_K": {"900 K": 634}, "undoped_seebeck_coefficient_by_axis_microvolt_per_K": {"a": {"900 K": -151}, "c": {"900 K": 331}}, "undoped_conductivity_over_relaxation_time_1e18_per_ohm_m_s": {"900 K": 0.0019}, "undoped_conductivity_over_relaxation_time_by_axis_1e18_per_ohm_m_s": {"a": {"900 K": 0.0022}, "c": {"900 K": 0.0011}}, "undoped_carriers_of_each_sign_per_cm3": {"900 K": 2.5e+16}, "fermi_level_below_the_valence_band_top_eV": {"300 K": [-0.07, 0.0, 0.11, 0.48], "600 K": [-0.19, -0.07, 0.09, 0.47], "900 K": [-0.34, -0.16, 0.05, 0.46]}, "conductivity_mass_in_electron_masses": {"300 K": [0.7, 0.7, 0.71, 0.81], "600 K": [0.71, 0.71, 0.72, 0.81], "900 K": [0.73, 0.73, 0.74, 0.81]}, "seebeck_mass_in_electron_masses": {"300 K": [0.69, 0.69, 0.7, 0.78], "600 K": [0.7, 0.7, 0.7, 0.84], "900 K": [0.71, 0.71, 0.72, 0.9]}, "highest_power_factor_over_relaxation_time_1e10_W_per_m_K2_s": {"300 K": 3.5, "600 K": 9.8, "900 K": 21}, "doping_at_that_power_factor_per_cm3": {"300 K": 5e+19, "600 K": 1e+20, "900 K": 1e+21}, "seebeck_coefficient_at_that_power_factor_microvolt_per_K": {"300 K": 130, "600 K": 131, "900 K": 78}, "with_a_coefficient_of_at_least_100_microvolt_per_K": {"highest_power_factor_over_relaxation_time_1e10_W_per_m_K2_s": {"900 K": 19}, "doping_at_that_power_factor_per_cm3": {"900 K": 5e+20}, "seebeck_coefficient_at_that_power_factor_microvolt_per_K": {"900 K": 101}}, "gap_of_these_bands_eV": 1.41}, "structure": {"cell": {"a": 3.175, "c": 18.585}, "sites": [["Mo", "3a", 0, 0, 0], ["S", "3a", 0, 0, 0.2497], ["S", "3a", 0, 0, 0.417]], "relaxed_in": "r²SCAN+rVV10", "starting_structure": "a measured one from the Crystallography Open Database"}, "ground_state": {"method": "r²SCAN+rVV10", "program": "dft", "energy_above_hull_meV_per_atom": 0, "magnetic_order": "none"}, "notes_on_the_results": {"notes": ["The bands are r²SCAN's, corrected by a fit to HSE06's own levels at 76 k-points. Near the edges the fit misses a point that is left out of it by about 4 meV, on average.", "The bands have a gap of 1.41 eV, against a gap of 1.01 eV in r²SCAN with spin–orbit coupling.", "Within 0.3 eV of their top, the valence bands have maxima at the zone-boundary point k = (0, 0, 1.5) (one valley). Here k is in the reciprocal axes of the conventional cell. Valleys with a barrier of under 15 meV between them count as one.", "The undoped values hang on the gap, and the coefficient above all on the assumption that electrons and holes have the same relaxation time. At 900 K the two sets disagree even in its sign, so the bands alone don't settle it. At 900 K they hold only for a perfect crystal, since a real one's defects can outnumber so few carriers. At 300 and 600 K the gap is too wide for the sums to give them.", "The highest power factor is sought among the dopings of 10¹⁷ to 10²¹ per cm³ that give the coefficient the carriers' own sign, and leave the Fermi level within 0.5 eV of the gap. At 900 K it is still rising at one of those limits. At 900 K its coefficient is under 100 μV/K in size, so the carriers' own conduction of heat would leave a poor thermoelectric.", "The remaining notes are on the crystal's structure and ground state.", "At its size, the gap in r²SCAN+rVV10 is typically 20 to 40% too narrow, by our tests, and can be under half the real one."]}, "run_times": {"this_property": ["r²SCAN single point, 2 runs (3 atoms): 2 s (196 k-points) and 5 s (722 k-points) on 4 vCPUs (Intel Xeon).", "r²SCAN single point with band energies, 2 runs (3 atoms, 196 k-points): 3 s (bands at 38 k-points) and 8 s (bands at 151 k-points) on 4 vCPUs.", "r²SCAN+SOC single point with band energies, 5 runs (3 atoms, 196 k-points): from 6 s (bands at 28 k-points) to 41 s (bands at 218 k-points) on 4 vCPUs, summing to 80 s.", "Gaussian-process model of a hybrid's correction to the bands, 3 runs: 1 to 2 s each on 4 vCPUs (AMD EPYC), summing to 4 s.", "HSE06+SOC single point with band energies, 2 runs (3 atoms, 196 k-points, light settings): 2.6 min (bands at 20 k-points) and 7.4 min (bands at 28 k-points) on 16 vCPUs.", "BoltzTraP2, band interpolation and Boltzmann transport (3 atoms, 6 bands, 356 irreducible k-points): 7 s on 4 vCPUs (AMD EPYC).", "BoltzTraP2, band interpolation and search for valleys (3 atoms, 6 bands, 356 irreducible k-points): 5 s on 4 vCPUs (AMD EPYC).", "Together these used 2.8 vCPU-hours."]}}